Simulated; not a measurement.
{"formula": "TaNbIrPd", "space_group": "Pmmm", "property": "optical response and colour of a metal", "method": {"name": "r²SCAN", "program": "dft", "known_error": "In our tests on 21 metals, its reflectance near 633 nm missed the measured one by 4 percentage points in the median, but by 19 to 28 in copper, TiN and AuAl₂, and in an earlier test by 38 in VN."}, "notes": ["The spectrum is that of independent particles, without local fields or spin–orbit coupling. The free electrons' damping isn't calculated, but taken as 0.1 eV. The transitions between bands are smeared by 0.1 eV, and their lifetimes, which would smooth peaks and dips, are left out.", "A reflectance is a flat surface's at normal incidence, and the colour is that of its mirror reflection in daylight. They and ε are means over polarisations. The film is free-standing and has that mean ε, and the sunlight is AM1.5G. The sphere is far smaller than the wavelength, and a value for a range is a mean over photon energy.", "The lowest plasmon is taken as the first energy at which ε₁ rises through zero with an ε₂ under 2, or under 5 if that zero is sharp. The strongest peak of energy loss can lie far higher. Over 8 eV ε₁ often grazes zero, so the plasmon can be many eV wide, and another zero could have counted. Its energy hasn't been tested against measurement."], "structure": {"cell": {"a": 3.99, "b": 3.976, "c": 4.009}, "sites": [["Ta", "1a", 0, 0, 0], ["Nb", "1d", 0.5, 0, 0.5], ["Ir", "1f", 0.5, 0.5, 0], ["Pd", "1g", 0, 0.5, 0.5]], "relaxed_in": "r²SCAN", "starting_structure": "a calculated one from the Alexandria database"}, "values": {"unscreened_plasma_energy_of_free_electrons_eV": 6.66, "least_unscreened_plasma_energy_over_polarisations_eV": 6.51, "polarisation_of_plasmon_and_onset": "none, as they are those of the mean ε", "lowest_plasmon_eV": 13.6, "interband_onset_eV": null, "reflectance_percent": {"450 nm": 58, "550 nm": 63, "633 nm": 62, "650 nm": 60}, "permittivity_at_633_nm": {"ε1": -0.31, "ε2": 37}, "interband_ε2": {"0.5 eV": 42, "0.75 eV": 31, "1 eV": 26, "1.25 eV": 26, "1.5 eV": 27, "2 eV": 36, "3 eV": 17, "5 eV": 12}, "plasmonic_quality_−ε1/ε2_at_633_nm": 0.01, "colour_CIELAB": {"L*": 83, "a*": -2, "b*": 4, "C*": 4}, "sunlight_absorbed_by_an_opaque_piece_percent": 35, "daylight_through_a_10_nm_film_percent": 14, "width_of_hyperbolic_range_eV": 0.0, "absorption_of_a_small_sphere_in_water_um2_per_um3": {"400 to 700 nm": 12, "700 to 1350 nm": 4.8}, "mean_interband_ε2_from_800_to_2500_nm": 29}, "ground_state": {"method": "r²SCAN", "program": "dft", "energy_above_hull_meV_per_atom": 84, "magnetic_order": "none"}, "notes_on_the_results": {"notes": ["The free electrons' plasma energy is 6.66 eV (6.5 along a, 6.9 along b and 6.6 along c). The mean ε₁ first rises through zero at 1.43 eV, but with an ε₂ of 28 that is too damped to count as a plasmon. The lowest zero that is sharp, or has little loss, is the plasmon at 13.60 eV.", "Up to 8 eV, the mean ε₂ of the transitions between bands has a local peak of 36 at 2.0 eV. It is already over 1 at 0.3 eV, the lowest energy that is looked at, so no onset is given. A clear window, in which it stays under 1 just above the plasmon, is looked for only where the plasmon lies under 5 eV.", "At 633 nm, by axis, ε is 0.05 + 45i along a, 3.3 + 20i along b and −4.3 + 45i along c. Depending on the polarisation, it reflects 66% along a, 52% along b and 67% along c, a contrast of 16 points by the unrounded values.", "The absorption of a small sphere of it in water has no strong, clear peak between 0.5 and 5 eV, but rises to 42 μm² per μm³ by 5 eV. The sphere's plasmon needs ε₁ near −3.5 and a small ε₂.", "From 2.95 eV to 5.27 eV, ε₁ is negative for one polarisation and positive for another, and that is the widest of several such stretches. But to count as hyperbolic it has to be larger in size than ε₂ in both, and no such range is 0.05 eV wide. Within that stretch it comes nearest at 3.80 eV, where ε is −5.2 + 12i along a, 3.6 + 13i along b and −4.8 + 13i along c."]}, "run_times": {"this_property": ["r²SCAN single point with independent-particle optics (4 atoms, 896 k-points, 448-point k-mesh for the optics, 72 bands, k·p interpolation between the k-points): 56 s on 4 vCPUs (AMD EPYC)."]}}